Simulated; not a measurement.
{"formula": "BaAuInSn2", "space_group": "I4mm", "property": "plasma frequency and Fermi velocity", "method": {"name": "r²SCAN", "program": "The DFT code and BoltzTraP2 26.3.1", "known_error": "In our tests on 28 metals, its plasma frequencies missed the measured ones by 13% in the median and were mostly too high, most of all in the magnets Fe and FeSn, at 1.7 and 2.6 times the measured."}, "notes": ["BoltzTraP2 interpolated the bands from 957 irreducible k-points. The sums over the Fermi surface are at 300 K, without spin–orbit coupling. The plasma frequency is Drude's, unscreened. All electrons are taken to have one mean free path λ, which isn't calculated. Correlations that make electrons heavier are left out."], "caution": "The crystal's structure or ground state is in some doubt; see the notes after the results.", "structure": {"cell": {"a": 4.958, "c": 11.533}, "sites": [["Ba", "2a", 0, 0, 0], ["Au", "2a", 0, 0, 0.3697], ["In", "2a", 0, 0, 0.6045], ["Sn", "4b", 0, 0.5, 0.2542]], "relaxed_in": "r²SCAN", "starting_structure": "a calculated one from the Open Quantum Materials Database"}, "values": {"plasma_frequency_eV": 5.16, "rms_fermi_velocity_1e5_m_per_s": 9.28, "resistivity_times_mean_free_path_1e-16_ohm_m2": 18.1, "lowest_plasma_frequency_eV": 3.64, "highest_plasma_frequency_eV": 5.77, "resistivity_times_mean_free_path_along_best_axis_1e-16_ohm_m2": 14.8, "resistivity_times_mean_free_path_along_worst_axis_1e-16_ohm_m2": 32.4}, "ground_state": {"method": "r²SCAN", "program": "dft", "energy_above_hull_meV_per_atom": 9, "magnetic_order": "none"}, "notes_on_the_results": {"notes": ["The plasma frequency is 5.77 eV in the ab plane and 3.64 along c, with a root mean square of 5.16. On their own k-mesh, these sums have 0.33 states per eV and atom at the Fermi level.", "The resistivity times λ is 14.8 × 10⁻¹⁶ Ω m² in the ab plane and 32.4 along c, with a harmonic mean of 18.1.", "The remaining notes are on the crystal's structure and ground state.", "Another structure of this formula, one from Alexandria in space group Imm2, lies 6 meV per atom below the crystal."]}, "run_times": {"this_property": ["r²SCAN single point with band energies, 2 runs (5 atoms, 400 k-points): 20 s (bands at 60 k-points) and 30 s (bands at 153 k-points) on 4 vCPUs (AMD EPYC).", "r²SCAN single point with band energies, 5 runs (5 atoms, 400 k-points): from 13 s (bands at 338 k-points) to 22 s (bands at 957 k-points) on 16 vCPUs (AMD EPYC), summing to 89 s.", "BoltzTraP2, band interpolation and Boltzmann transport, 4 runs (5 atoms, 4 bands): from 8 s (153 irreducible k-points) to 12 s (957 irreducible k-points) on 4 vCPUs (AMD EPYC), summing to 42 s.", "Together these used 30 vCPU-minutes."]}}